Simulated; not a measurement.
{"formula": "C10H16O2", "space_group": "P2_1", "property": "relaxed structure and formation energy", "method": {"name": "r²SCAN+rVV10", "program": "dft", "known_error": "On molecular and organic crystals with hydrogen in our tests, none with a Hubbard U, it put 14 formation energies 0.1 eV per atom below their measured enthalpies, and made volumes 5% too small, on average. Its competing phases and elements may have used any of our builds. Put on one zero, their energies agreed within 0.13 meV per atom in nine of ten, but about one magnetic run in fifty ended in another state."}, "notes": ["The hull is built from a list of measured and predicted phases of these elements, in the same method. Most of those were relaxed by a learned potential and then loosely by DFT, which in a few left the potential's cell as it was.", "The formation energy leaves out zero-point energy, which matters with so much hydrogen.", "The cohesive energy is relative to free atoms, and not to free molecules.", "An organic compound can lie far above the hull and still keep, since its bonds change only over high barriers.", "The groups are judged by their atoms' distances, and leave out bonds to metals.", "A label such as C1 counts that element's sites, in the structure's order.", "The formation energy is relative to graphite, H₂ molecules and O₂ molecules.", "In a crystal of molecules, the gap in r²SCAN+rVV10 was typically 35 to 45% narrower than by G₀W₀ in our tests."], "caution": "Some of these results are doubtful; see the notes after them.", "values": {"formation_energy_eV_per_atom": -0.229, "energy_above_hull_meV_per_atom": 137, "cohesive_energy_eV_per_atom": 4.52, "band_gap_eV": 5.17, "gap_is_direct": false, "least_direct_gap_eV": 5.19, "density_g_per_cm3": 1.3, "volume_Å3_per_atom": 7.67, "magnetic_order": "none", "covalent_groups_of_non_metals_per_formula_unit": {"C10H16O2": 1}, "dimensions_of_bonding": 0, "is_polar": true, "nearest_neighbours_Å": {"H–O": 0.98, "C–H": 1.09, "C–C": 1.34, "C–O": 1.41}, "neighbours": {"C1 and C5": "3 H at 1.09 to 1.10 Å and 1 C at 1.49 to 1.52 Å", "C2": "2 H at 1.09 and 1.10 Å (109° apart), 1 O at 1.43 Å and 1 C at 1.53 Å (O–C–C 106°)", "C3": "1 O at 1.41 Å and 3 C (1 at 1.52, 1 at 1.53 and 1 at 1.55 Å)", "C4": "1 H at 1.10 Å, 1 O at 1.47 Å and 2 C at 1.49 and 1.53 Å", "C6": "1 H at 1.10 Å and 3 C (1 at 1.52, 1 at 1.53 and 1 at 1.55 Å)", "C7 and C10": "2 H at 1.09 to 1.10 Å (107° apart) and 2 C at 1.50 to 1.52 Å (C–C–C 111 to 112°)", "C8": "1 H at 1.09 Å and 2 C at 1.34 and 1.49 Å (C–C–C 124°)", "C9": "3 C (1 at 1.34, 1 at 1.49 and 1 at 1.50 Å)", "H1, H2, H3, H4, H6, H7, H8, H9, H10, H11, H12, H13, H14, H15 and H16": "1 C at 1.09 to 1.10 Å", "H5": "1 O at 0.98 Å, facing 1 O at 1.82 Å (O–H···O 174°)", "O1": "1 H at 0.98 Å and 1 C at 1.41 Å", "O2": "2 C at 1.43 and 1.47 Å (109° apart)"}, "lowest_mixture_of_other_formulas": [{"formula": "CH4", "space_group": "I-43m", "share_of_atoms": 0.536, "formation_energy_eV_per_atom": -0.258, "structure_is_from": "the Materials Project"}, {"formula": "C", "share_of_atoms": 0.25}, {"formula": "H2O", "space_group": "R-3", "share_of_atoms": 0.214, "formation_energy_eV_per_atom": -1.067, "structure_is_from": "the Materials Project"}], "energy_above_that_mixture_meV_per_atom": 137}, "structure": {"cell": {"a": 8.431, "b": 5.915, "c": 8.703, "beta": 98.35}, "sites": [["C", "2a", 0.038, 0, 0.188], ["C", "2a", 0.1629, 0.2809, 0.3899], ["C", "2a", 0.1831, 0.057, 0.307], ["C", "2a", 0.3041, 0.3575, 0.1796], ["C", "2a", 0.252, 0.0422, 0.8029], ["C", "2a", 0.331, 0.1103, 0.2271], ["C", "2a", 0.3724, 0.6666, 0.7401], ["C", "2a", 0.4528, 0.4925, 0.176], ["C", "2a", 0.3991, 0.9072, 0.7911], ["C", "2a", 0.4887, 0.0742, 0.3337], ["H", "2a", 0.0121, 0.134, 0.1014], ["H", "2a", 0.0405, 0.3105, 0.4129], ["H", "2a", 0.0598, 0.843, 0.1281], ["H", "2a", 0.0669, 0.4756, 0.754], ["H", "2a", 0.2117, 0.7391, 0.3686], ["H", "2a", 0.2445, 0.2833, 0.5002], ["H", "2a", 0.2291, 0.3682, 0.0655], ["H", "2a", 0.1779, 0.9607, 0.8805], ["H", "2a", 0.1775, 0.0517, 0.6893], ["H", "2a", 0.3305, 0.0075, 0.1223], ["H", "2a", 0.2807, 0.2129, 0.8453], ["H", "2a", 0.2611, 0.6565, 0.6587], ["H", "2a", 0.3545, 0.5647, 0.842], ["H", "2a", 0.4369, 0.6671, 0.1375], ["H", "2a", 0.4864, 0.159, 0.4451], ["H", "2a", 0.5046, 0.8942, 0.359], ["O", "2a", 0.2092, 0.8853, 0.4208], ["O", "2a", 0.2048, 0.4547, 0.2889]], "relaxed_in": "r²SCAN+rVV10", "before_relaxation": {"source": "a measured one from the Crystallography Open Database", "space_group": "P2_1", "cell": {"a": 8.974, "b": 5.933, "c": 8.994, "beta": 96.29}, "sites": [["C", "2a", 0.0305, 0, 0.1836], ["C", "2a", 0.1329, 0.287, 0.377], ["C", "2a", 0.1566, 0.0635, 0.303], ["C", "2a", 0.2847, 0.3553, 0.1866], ["C", "2a", 0.2975, 0.0224, 0.8068], ["C", "2a", 0.3042, 0.1095, 0.2346], ["C", "2a", 0.4184, 0.6625, 0.7243], ["C", "2a", 0.4286, 0.48, 0.1765], ["C", "2a", 0.4376, 0.8938, 0.7879], ["C", "2a", 0.4449, 0.0788, 0.3437], ["H", "2a", 0.0201, 0.1145, 0.1078], ["H", "2a", 0.0265, 0.3163, 0.3767], ["H", "2a", 0.0534, 0.8586, 0.1394], ["H", "2a", 0.0615, 0.4866, 0.7719], ["H", "2a", 0.1745, 0.7688, 0.3785], ["H", "2a", 0.1782, 0.2844, 0.48], ["H", "2a", 0.2248, 0.361, 0.0889], ["H", "2a", 0.2365, 0.9367, 0.8675], ["H", "2a", 0.2429, 0.0489, 0.7105], ["H", "2a", 0.3096, 0.0137, 0.1466], ["H", "2a", 0.3232, 0.164, 0.8545], ["H", "2a", 0.3331, 0.6618, 0.6481], ["H", "2a", 0.3966, 0.5596, 0.8029], ["H", "2a", 0.4227, 0.6282, 0.1427], ["H", "2a", 0.4344, 0.1616, 0.4349], ["H", "2a", 0.4575, 0.9206, 0.3691], ["O", "2a", 0.1737, 0.8937, 0.4174], ["O", "2a", 0.1994, 0.457, 0.297]]}}, "measured": ["Measured at an unlisted temperature: a = 8.974 Å, b = 5.933 Å, c = 8.994 Å and β = 96.29° (Torres et al., Zeitschrift für Kristallographie - New Crystal Structures 220, 537, 2005; COD 8101848). The relaxed volume is 9.8% smaller. In the measured cell, the relaxed fractional coordinates put the farthest atom 0.67 Å from its measured place."], "notes_on_the_results": {"notes": ["DFT reaches this structure both by itself and after a learned potential has taken the relaxation's first steps. No distortion of lower symmetry was looked for, except any that an order of spins or orbitals brings, so the crystal may be unstable against one.", "The crystal's relaxation moved far from the starting structure.", "Its volume ends 10% smaller and its cell's a ends 6% shorter than in the measured structure from which it began. The calculation leaves out thermal and zero-point expansion.", "The strongest bonds, judged by their lengths, form separate C₁₀H₁₆O₂ groups, and the shortest contact between those is H–O at 1.82 Å. Between atoms other than H it is O–O at 2.79 Å.", "Another structure of this formula, in space group C2/c, made of separate C₅H₈O molecules, lies 18 meV per atom below the crystal. That structure has a formation energy of −0.248 eV per atom and 7.8 Å³ per atom, and is listed with 84 atoms in its primitive cell. On its own mesh of k-points, that structure's gap is 4.0 eV in r²SCAN+rVV10.", "No moments survive from a start with parallel spins.", "The band gap is indirect, from the zone-boundary point k = (0, 0, 0.5) to the zone-boundary point k = (0.5, 0, −0.5). The least direct gap lies at the zone-boundary point k = (0.5, 0, −0.5). Here k is in the reciprocal axes of the conventional cell."]}, "run_times": {"relaxation_and_ground_state": ["The learned potential PET-MAD, first guess at the structure, which DFT may not use (56 atoms): 48 s on 4 vCPUs (AMD EPYC).", "r²SCAN+rVV10 single point, 2 runs (56 atoms, 24 k-points, spin-polarised): 15 to 17 s each on 16 vCPUs (AMD EPYC).", "r²SCAN+rVV10 relaxation, 5 runs (56 atoms): from 11 s (24 k-points, 2 steps) to 42 s (24 k-points, 17 steps) on 16 vCPUs (AMD EPYC), summing to 1.9 min.", "r²SCAN+rVV10 single point with band energies, 2 runs (56 atoms, 24 k-points): 23 s (bands at 44 k-points) and 26 s (bands at 76 k-points) on 16 vCPUs (AMD EPYC).", "Together these used 54 vCPU-minutes."]}}